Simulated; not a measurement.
{"fragment": "Ni(CH2CHCH2)Cp", "formula": "NiC8H10", "covered_by": "I*, 5 in the cell, or 4.8 a nm²", "abbreviations": {"Cp": "cyclopentadienyl, C5H5"}, "face": "δ-Ni₂Si(100)", "about": "Part of a network of reactions for the thermal atomic layer deposition of Ni2Si on itself. The slab was cut from the crystal at rev-vdW-DF2's lattice (a = 5.016, b = 3.715, c = 7.040 Å), and is 6.9 Å thick, with its lowest 44% of atoms held and Ni outermost. In rev-vdW-DF2 it had the lowest surface energy, by only 1 to 3%, of 57 endings of 9 low-index faces that aren't polar, each in its smallest cell, at chemical potentials midway between those of the film's equilibria with its two neighbouring solids. In rev-vdW-DF2's tests of this slab with Cl, CO and an adatom, a finer k-mesh than the energies' moved an energy of adsorption by up to 0.007 eV (0.5%), a wider cell (where the site was the same) by 0.009 eV (0.7%), and more held layers by 0.07 eV (5.0%), where the percentages are of those energies' mean size. The film is taken to be this form of the crystal, though it may grow in another, or be amorphous.", "method": "Plane-wave PAW DFT in our DFT code. rev-vdW-DF2 made the structures and vibrations, from starts that learned potentials proposed, and r²SCAN+rVV10, optB88-vdW and RPBE are single points on those structures. optB88-vdW is close kin to rev-vdW-DF2, so their agreement shows little. RPBE has no dispersion, so it binds large fragments too weakly, to the slab and to each other. A star marks what is adsorbed. Energies are electronic, with no zero-point energy unless they say so. PET-MAD ran with D3 dispersion. The slab is Ni48Si24, with its lowest 32 atoms held, in a cell of 1.05 nm² by 27.5 Å, with a dipole correction. Its k-mesh is 2×2 shifted for structures and 3×3 for energies, which are extrapolated from a Gaussian smearing of 0.2 eV. Each energy had a search for lower electronic states. rev-vdW-DF2's also tested for a magnet, and the other methods have spin only where it found one. In a bond or a structure the slab's atoms are marked (s) and the layer's (l), and z is from the slab's highest atom under the layer alone. Atoms count as bonded within 1.22 times the sum of their covalent radii plus 0.1 Å, and hollows of different stacking aren't told apart. Wavenumbers are with the slab held still, so by the reduced mass the stretch of a bond to one of its atoms is too low, by up to about half where that atom is much the lighter. The layer is held still too, so the stretch of a heavy atom's bond to one of its light atoms can be several times too low. The layer's copies are spectators, and whatever the equation names is added to them. Every structure has that same count, which stay whole on the slab but are arranged anew, and its energy is taken against the layer alone, as its own search arranged it, which needn't be the lowest way. What is added can squeeze the spectators into the rest of a small cell, which can cost more than on a wide face at this coverage. Only a metal atom that is added, bare or in a complex, may bond to spectators, and not if one of its ligands is their like. Any other bond to one counts as another species, and so as another step. Whether such a layer would form, or last at a process's temperature, isn't tested here.", "the_layer_alone_in_rev-vdW-DF2": {"copies_by_their_bonds": {"I to 2 Ni": 3, "I to 1 Ni and 1 Si": 2}}, "known_errors": ["Against 9 binding energies of H, O and small molecules on Ru, Rh and Ir, derived from measurements, the mean absolute error was 0.33 eV (29% of the mean size) in rev-vdW-DF2, 0.49 (43%) in r²SCAN+rVV10, 0.33 (29%) in optB88-vdW and 0.29 (25%) in RPBE. In rev-vdW-DF2, all of them were too strong. RPBE's error is mostly that of NH₃ and two alkanes, which it binds too weakly or not at all. In rev-vdW-DF2, 7 differences between them of over 0.2 eV (0.61 on average) were 25% off, and 100% had the right sign. So rev-vdW-DF2 missed our pass mark (0.2 eV and 25%, with differences under 50% off and 85% right in sign). Trends between faces are barely tested. No measured case had a halogen, a precursor or a large ligand, or was on Mo or a compound.", "In all 26 whole reactions that were checked against tabulated enthalpies (of metal halides, carbonyls and RuO₄), all four methods put the way from the gaseous precursor to the film too far uphill, by a mean 1.6 to 1.9 eV a molecule (47% to 57% of the mean size). Their spread doesn't show this error, and how it's shared among the steps is unknown.", "That check is of clean faces. Among spectators only two values were checked, water's binding among O on Ru and CO's barrier to burning among O on Rh (with 0.44 of a layer, against the measured 0.5), and the mean absolute error was 0.18 eV (20% of the mean size) in rev-vdW-DF2, 0.33 (37%) in r²SCAN+rVV10, 0.18 (21%) in optB88-vdW and 0.27 (30%) in RPBE. These are too few for a pass.", "A lower arrangement may exist. A fragment that is no step's reactant has seldom had such a start.", "Of 161 random states and tops on covered faces, a search twice as long from another seed found one lower by over 0.1 eV for 29 (18%), by 1.12 eV at most, and only a higher one for 25. It found one for 1 of the 2 that had none.", "In 14 random cases with no spin in the narrower cells, VASP's r²SCAN+rVV10 gave the saddles' heights over their two ends within 0.008 eV of this program's on average (1.0% of their mean size), and 0.04 eV at worst."], "search": "The learned potential PET-MAD relaxed 56 starts, and then 48 changes to the lowest. The starts brought the free molecule down onto the layer or into a hole in it, or took its poses from the clean face, so a lower form may lie behind a barrier. Some were set aside, as two spectators came within bonding distance (7 starts). Another learned potential relaxed the lowest again. DFT relaxed 6 of the proposed structures.", "reaction": "Ni(CH2CHCH2)Cp(g) → Ni(CH2CHCH2)(Cp)*", "its_energy_eV": {"covered": {"rev-vdW-DF2": -0.84, "r²SCAN+rVV10": -0.99, "optB88-vdW": -1.05, "RPBE": 0.63, "range": "1.68 eV, 191% of their mean size (0.21 eV without RPBE)", "signs": "differ, but only by RPBE's"}, "clean": {"rev-vdW-DF2": -3.25, "r²SCAN+rVV10": -3.56, "optB88-vdW": -3.1, "RPBE": -1.29}}, "rise_from_the_clean_face_eV": {"rev-vdW-DF2": 2.42, "r²SCAN+rVV10": 2.58, "optB88-vdW": 2.05, "RPBE": 1.92, "range": "0.66 eV, 29% of their mean size (0.53 eV without RPBE)", "signs": "agree"}, "entrance": "PET-MAD pressed the molecule through the layer onto the slab and lifted it off in several ways, and DFT relaxed only the highest point of the lowest one or two, with the height of its centre held and springs that keep its bonds from stretching far, which can raise it. A point whose layer then moved by over 0.8 Å is passed over, so the easiest way in may be lower. It lay 4.8 Å from the slab, and at -0.19 eV against the free molecule in rev-vdW-DF2. So no clear barrier over the gas was seen, but the potential may hide one further in. The layer moved by up to 0.3 Å in that relaxation, so a point further in may lie higher.", "in_rev-vdW-DF2": {"bonded": "C to 1 Ni", "bonded_on_the_clean_face": "Ni to 3 Ni and 2 Si; C to 2 Ni; C to 1 Ni (×5)", "bonds_to_the_slab_Å": {"C10–Ni(s)": [2.11]}, "own_bonds_Å": {"Ni1–C2": 2.0, "Ni1–C5": 1.95, "C2–C5": 1.42, "Ni1–C7": 2.0, "C5–C7": 1.42, "Ni1–C10": 2.27, "Ni1–C12": 2.1, "C10–C12": 1.45, "Ni1–C14": 2.05, "C12–C14": 1.42, "Ni1–C16": 2.06, "C14–C16": 1.43, "Ni1–C18": 2.11, "C10–C18": 1.45, "C16–C18": 1.42}, "bader_charge_e": 0.23, "bader_charges_e": {"Ni1": 0.58, "C2": -0.13, "C5": -0.07, "C7": -0.13, "C10": -0.17, "C12": -0.11, "C14": -0.1, "C16": -0.1, "C18": -0.11}, "work_function_eV": {"the_layer_alone": 5.03, "with_it": 4.23}, "wavenumbers_cm-1": "39 49 60 69 84 93 109 139 154 311 327 330 376 402 451 524 566 573 698 743 757 811 814 827 834 883 891 894 900 906 960 984 990 1008 1041 1048 1087 1190 1205 1231 1296 1333 1374 1388 1394 1451 1472 3017 3020 3040 3044 3110 3113 3124 3128 3135 3144", "to_the_nearest_spectators_Å": ["H11–I(l) 2.90", "H13–I(l) 2.91", "H13–I(l) 3.17"], "structure_Å": "Ni1 0.00 0.00 4.21; C2 -0.92 1.14 5.57; H3 -0.30 1.03 6.46; H4 -1.20 2.16 5.30; C5 -1.72 0.06 5.12; H6 -2.57 0.25 4.45; C7 -1.19 -1.24 5.24; H8 -0.57 -1.51 6.11; H9 -1.66 -2.07 4.72; C10 0.19 0.32 1.98; H11 -0.84 0.53 1.67; C12 0.61 -0.98 2.45; H13 0.19 -1.93 2.12; C14 1.68 -0.83 3.37; H15 2.26 -1.64 3.82; C16 1.87 0.57 3.59; H17 2.63 1.03 4.23; C18 0.92 1.27 2.80; H19 0.76 2.35 2.78; Ni(s) 0.93 0.47 0.01; I(l) -2.55 2.78 2.29; I(l) 1.25 -4.61 1.71; I(l) -2.62 -3.37 1.90"}, "notes": ["Ni(CH2CHCH2)(Cp)* is bound differently on the clean face (Ni to 3 Ni and 2 Si; C to 2 Ni; C to 1 Ni (×5)), so the two faces' values are of unlike states."], "doubts": ["Some of these results are doubtful; see the notes after them."], "notes_on_the_results": {"doubts": ["Ni(CH2CHCH2)(Cp)* on the clean face has a ring that lies on the slab, and holds its Ni by only one carbon, so it's well on the way to splitting."]}, "run_times": ["a search for a fragment's layers with the learned potential PET-MAD (82 atoms): 1,012 s on 16 vCPUs (AMD EPYC).", "anneals by molecular dynamics, and relaxations with a learned potential, and not DFT (77 atoms): 121 s on one shared H100.", "relaxations with a learned potential, and not DFT, 2 runs (77 to 96 atoms): 2 s each on one shared H100.", "rev-vdW-DF2 relaxation of a slab in our DFT code, 10 runs (77 to 96 atoms): 70 to 820 s each on 16 vCPUs (AMD EPYC, Intel Xeon).", "rev-vdW-DF2 single point on a slab in our DFT code, with a search for lower electronic states, 8 runs (77 to 96 atoms): 26 to 781 s each on 16 vCPUs (AMD EPYC, Intel Xeon).", "a search for a fragment's poses with the learned potential PET-MAD (91 atoms): 1,487 s on 16 vCPUs (AMD EPYC).", "a search for a fragment's poses among spectators with the learned potential PET-MAD (96 atoms): 1,381 s on 16 vCPUs (Intel Xeon).", "r²SCAN+rVV10 single point on a slab in our DFT code, with a search for lower electronic states, 4 runs (77 to 96 atoms): 138 to 202 s each on 16 vCPUs (AMD EPYC, Intel Xeon).", "optB88-vdW single point on a slab in our DFT code, with a search for lower electronic states, 4 runs (77 to 96 atoms): 50 to 195 s each on 16 vCPUs (AMD EPYC, Intel Xeon).", "RPBE single point on a slab in our DFT code, with a search for lower electronic states, 4 runs (77 to 96 atoms): 48 to 78 s each on 16 vCPUs (AMD EPYC, Intel Xeon).", "rev-vdW-DF2 force constants of an adsorbate by finite differences in our DFT code, 4 runs (96 atoms): 401 to 772 s each on 16 vCPUs (AMD EPYC, Intel Xeon).", "rev-vdW-DF2 relaxation with a molecule's height held in our DFT code, with the learned potential PET-MAD choosing the steps, 2 runs (96 atoms): 272 to 416 s each on 16 vCPUs (AMD EPYC, Intel Xeon)."]}